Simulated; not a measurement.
{"formula": "Gd2V2O7", "space_group": "Fd-3m", "property": "relaxed structure and formation energy", "method": {"name": "r²SCAN", "program": "dft", "known_error": "On oxides and halides in our tests, it missed measured formation enthalpies by 0.07 eV per atom and volumes by 1% on average. Its competing phases and elements may have used any of our builds. Put on one zero, their energies agreed within 0.13 meV per atom in nine of ten, but about one magnetic run in fifty ended in another state."}, "notes": ["A learned potential took the relaxation's first steps, and DFT finished it. No distortion of lower symmetry was looked for, except any that an order of spins or orbitals brings, so the crystal may be unstable against one.", "The hull is built from a list of measured and predicted phases of these elements, in the same method. Most of those were relaxed by a learned potential and then loosely by DFT, which in a few left the potential's cell as it was.", "In our tests the cohesive energies of 22 transition metals missed by 0.4 eV per atom on average, and a compound carries its elements' errors in proportion.", "A label such as O1 counts that element's sites, in the structure's order.", "The formation energy is relative to ferromagnetic hcp Gd, bcc V and O₂ molecules.", "The relaxed crystal is itself among the listed phases, one from the Materials Project.", "Without a U, r²SCAN can turn an insulating oxide or halide with moments into a metal.", "r²SCAN can give a metal moments that are too large, or that the real one lacks, and can choose the wrong order."], "caution": "Some of these results are doubtful; see the notes after them.", "structure": {"origin_choice": 2, "cell": {"a": 10.082}, "sites": [["Gd", "16c", 0, 0, 0], ["V", "16d", 0.5, 0.5, 0.5], ["O", "8a", 0.125, 0.125, 0.125], ["O", "48f", 0.4225, 0.125, 0.125]], "relaxed_in": "r²SCAN", "before_relaxation": {"source": "a calculated one from the Alexandria database", "space_group": "Fd-3m", "origin_choice": 2, "cell": {"a": 10.204}, "sites": [["Gd", "16c", 0, 0, 0], ["V", "16d", 0.5, 0.5, 0.5], ["O", "8a", 0.125, 0.125, 0.125], ["O", "48f", 0.4208, 0.125, 0.125]]}}, "values": {"formation_energy_eV_per_atom": -3.181, "energy_above_hull_meV_per_atom": 72, "cohesive_energy_eV_per_atom": 6.57, "band_gap_eV": 0.0, "states_at_fermi_level_per_eV_per_atom": 0.12, "unenhanced_sommerfeld_coefficient_mJ_per_K2_per_mol_of_atoms": 0.29, "density_g_per_cm3": 6.85, "volume_Å3_per_atom": 11.64, "magnetic_order": "ferrimagnetic", "kind_of_order_is_decided_in_this_method": true, "net_moment_μB_per_formula_unit": 9.0, "dimensions_of_bonding": 3, "is_polar": false, "nearest_neighbours_Å": {"V–O": 1.95, "Gd–O": 2.18}, "neighbours": {"Gd": "8 O (2 at 2.18 and 6 at 2.49 Å, the nearest two 180° apart)", "V": "6 O at 1.95 Å [VO₆ octahedron, angles 84 to 96°]", "O1": "4 Gd at 2.18 Å", "O2": "2 V at 1.95 Å (133° apart) and 2 Gd at 2.49 Å"}, "shortest_distances_of_other_pairs_Å": {"Gd–Gd": 3.56, "Gd–V": 3.56, "V–V": 3.56}, "lowest_mixture_of_other_formulas": [{"formula": "GdVO4", "space_group": "I4_1/amd", "share_of_atoms": 0.545, "formation_energy_eV_per_atom": -3.251, "structure_is_from": "the Materials Project"}, {"formula": "GdVO3", "space_group": "Pnma", "share_of_atoms": 0.455, "formation_energy_eV_per_atom": -3.255, "structure_is_from": "the Materials Project"}], "energy_above_that_mixture_meV_per_atom": 72}, "notes_on_the_results": {"notes": ["The states at the Fermi level are averaged over about 0.1 eV. Its bands overlap so little that this average may be what gives it most of them, so they and the Sommerfeld coefficient are only rough.", "Through its 8 O, Gd shares edges with 6 Gd and 6 V. Through its 6 O, V shares edges with 6 Gd, and corners with 6 V (V–O–V 133°).", "Learned potentials relaxed some other structures of this formula and put them higher, and DFT didn't calculate them, so one may still be lower. The nearest is in space group C2/m, and is estimated to lie about 45 meV per atom higher.", "It has no gap, as the valence and conduction bands overlap, by at least 0.14 eV."]}, "run_times": {"relaxation_and_ground_state": ["The learned potential PET-OMat, first guess at the structure, which DFT may not use (22 atoms): 9 s on 4 vCPUs (AMD EPYC).", "r²SCAN single point, 4 runs (22 atoms, spin-polarised): from 12 s (5×5×5 k-mesh, light settings) to 20 s (4×4×4 k-mesh) on 4 vCPUs (AMD EPYC), summing to 61 s.", "r²SCAN single point, 24 runs (spin-polarised): from 10 s (22 atoms, 5×5×5 k-mesh, light settings) to 67 s (44 atoms, 216 k-points) on 16 vCPUs, summing to 8.5 min.", "r²SCAN relaxation, 3 runs (spin-polarised): from 16 s (22 atoms, 6×6×6 k-mesh, 5 steps) to 78 s (22 atoms, 432 k-points, 8 steps) on 16 vCPUs, summing to 2.6 min.", "r²SCAN single point, 4 runs (22 atoms, 5×5×5 k-mesh, spin-polarised, light settings): 20 s to 2.7 min each on 16 vCPUs, summing to 3.9 min.", "r²SCAN relaxation, 2 runs (22 atoms, spin-polarised, 7 steps): 2.1 min (196 k-points) and 2.6 min (6×6×6 k-mesh) on 16 vCPUs (AMD EPYC).", "r²SCAN relaxation (22 atoms, 432 k-points, spin-polarised, 7 steps): 11 min on 32 vCPUs (AMD EPYC).", "r²SCAN relaxation, with its SCF unconverged (22 atoms, 432 k-points, spin-polarised): 2.8 min on 16 vCPUs (AMD EPYC).", "r²SCAN single point with band energies, 11 runs (22 atoms, 432 k-points, spin-polarised): from 74 s (bands at 13 k-points) to 2.8 min (bands at 180 k-points) on 16 vCPUs, summing to 19 min.", "Together these used 17 vCPU-hours."]}}